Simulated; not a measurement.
{"formula": "Ba2CaCuCr2F14", "space_group": "C2/c", "property": "effective masses", "method": {"name": "r²SCAN+U without spin–orbit coupling or phonons, as the bare bands' conductivity masses, averaged over each edge's carriers at 300 K", "program": "The DFT code and BoltzTraP2 26.3.1"}, "notes": ["A carrier's mass is the harmonic mean over directions.", "The distance to the next band is the least at one k-point, among the states within 0.1 eV of the edge.", "A density-of-states mass is that of one band with both spins which would hold as many carriers.", "The moments are held in their order, which a real crystal may have lost at 300 K. Another order, even of nearly the same energy, can halve or double a heavy mass.", "Values are capped at 50 mₑ. A heavier mass is only rough, and the interpolation's noise can make it far too light.", "These masses can depend strongly on the U, and with the same U two codes differed by a quarter in one of our tests. Real carriers in such a crystal may hop as small polarons, which are left out.", "Coordinates of k are in the reciprocal axes of the conventional cell.", "The remaining notes are on the crystal's structure and ground state.", "r²SCAN+U can choose the wrong magnetic order, or give one to a crystal that really has none."], "caution": "Some of these results are doubtful; see the notes after them.", "structure": {"cell": {"a": 13.793, "b": 5.328, "c": 14.72, "beta": 91.5}, "sites": [["Ba", "8f", 0.1898, 0.4345, 0.1207], ["Ca", "4e", 0, 0.9203, 0.25], ["Cu", "4a", 0, 0, 0], ["Cr", "8f", 0.121, 0.4784, 0.3757], ["F", "8f", 0.0088, 0.4303, 0.6555], ["F", "8f", 0.0541, 0.0619, 0.1155], ["F", "8f", 0.0855, 0.2912, 0.4815], ["F", "8f", 0.1224, 0.2016, 0.2932], ["F", "8f", 0.134, 0.2335, 0.9535], ["F", "8f", 0.1596, 0.3054, 0.778], ["F", "8f", 0.2475, 0.0842, 0.5938]], "relaxed_in": "r²SCAN+U (U = 1 eV on Cr)", "starting_structure": "a measured one from the Crystallography Open Database"}, "values": {"electron_mass_mₑ": "over 50", "electron_masses_by_direction_mₑ": {"along c": "over 50", "along b": "over 50", "normal to the bc plane": "over 50"}, "electron_density_of_states_mass_mₑ": 20, "effective_density_of_conduction_states_at_300_K_per_cm3": 2.3e+21, "conduction_bottom_at": "zone-boundary point k = (0.5, 0.5, 0)", "distance_to_the_next_conduction_band_of_its_spin_eV": 0.0, "distance_to_the_conduction_bottom_of_the_other_spin_eV": 2.93, "hole_mass_mₑ": "over 50", "hole_masses_by_direction_mₑ": {"along a": 44, "along b": 46, "normal to the ab plane": "over 50"}, "hole_density_of_states_mass_mₑ": 13, "effective_density_of_valence_states_at_300_K_per_cm3": 1.2e+21, "valence_top_at": "zone-boundary point k = (1, 0, 0)", "distance_to_the_next_valence_band_of_its_spin_eV": 0.0, "distance_to_the_valence_top_of_the_other_spin_eV": 0.97}, "ground_state": {"method": "r²SCAN+U", "program": "dft", "energy_above_hull_meV_per_atom": 0, "magnetic_order": "ferrimagnetic", "kind_of_order_is_decided_in_this_method": false}, "notes_on_the_results": {"notes": ["The conduction band comes within 0.02 eV of its bottom at the zone-boundary point k = (1, 0, 0) too.", "Electrons, whose edge lies at the zone-boundary point k = (0.5, 0.5, 0): 110 mₑ along c, 320 along b and 810 normal to the bc plane, with a harmonic mean of 220. Their band comes within 0.02 eV of that edge at the zone-boundary point k = (1, 0, 0), where the gap counts as direct. Their density-of-states mass, that of one band with both spins which would hold as many carriers as all their valleys do, is 20.0 mₑ. At the edge's own wavevector, the next band of its spin lies 0.03 eV higher. Among the states within 0.1 eV of the edge, that vertical distance falls to zero. The other spin's edge lies about 2.93 eV higher.", "Holes, whose edge lies at the zone-boundary point k = (1, 0, 0): 44.2 mₑ along a, 45.9 along b and 790 normal to the ab plane, with a harmonic mean of 66. Their density-of-states mass, that of one band with both spins which would hold as many carriers as all their valleys do, is 13.3 mₑ. Two bands of one spin meet at the edge. The other spin's edge lies about 0.97 eV lower.", "HSE06 puts the valence top at zone-boundary point k = (0.5, 0.5, 0), so the holes' masses may differ from these.", "The gap of these bands, 1.67 eV, is well under HSE06's, 4.49, but HSE06 can overstate the gaps of such compounds, so either may be the nearer.", "A check of the slopes at some points suggests that the interpolation makes the electrons about 10% too heavy.", "The remaining notes are on the crystal's structure and ground state.", "The magnetic order is undecided, since the lowest states are too close to rank with confidence.", "The crystal has moments on Cu, which has no U, and in our tests on such compounds the gap in r²SCAN+U was typically a third of HSE06's."], "on_the_method": {"known_error": "We have no test on magnets or on bands as narrow as its electrons' and holes', whose masses depend strongly on the functional and the U, and whose real carriers often hop as small polarons."}}, "run_times": {"this_property": ["r²SCAN+U single point with band energies, 7 runs (40 atoms, 80 k-points, spin-polarised): from 39 s (bands at 2 k-points) to 4.1 min (bands at 160 k-points) on 16 vCPUs (AMD EPYC), summing to 15 min.", "BoltzTraP2, band interpolation and Boltzmann transport (40 atoms, 11 bands, 35 irreducible k-points): 3 s on 4 vCPUs (AMD EPYC).", "Together these used 3.9 vCPU-hours."]}}